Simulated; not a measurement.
{"formula": "MnZn6", "space_group": "R-3m", "property": "relaxed structure and formation energy", "method": {"name": "r²SCAN", "program": "dft", "known_error": "On magnetic metals in our tests, it missed measured formation enthalpies by 0.08 eV per atom and volumes by 2% on average. Its competing phases and elements may have used any of our builds. Put on one zero, their energies agreed within 0.13 meV per atom in nine of ten, but about one magnetic run in fifty ended in another state."}, "notes": ["A learned potential took the relaxation's first steps, and DFT finished it. No distortion of lower symmetry was looked for, except any that an order of spins or orbitals brings, so the crystal may be unstable against one.", "The hull is built from a list of measured and predicted phases of these elements, in the same method. Most of those were relaxed by a learned potential and then loosely by DFT, which in a few left the potential's cell as it was.", "In our tests the cohesive energies of 22 transition metals missed by 0.4 eV per atom on average, and a compound carries its elements' errors in proportion.", "The states at the Fermi level are averaged over about 0.1 eV.", "A label such as Zn1 counts that element's sites, in the structure's order.", "The formation energy is relative to antiferromagnetic δ-Mn (lower in r²SCAN than its usual form) and hcp Zn.", "r²SCAN can give a metal moments that are too large, or that the real one lacks, and can choose the wrong order."], "structure": {"cell": {"a": 4.205, "c": 20.365}, "sites": [["Mn", "3a", 0, 0, 0], ["Zn", "6c", 0, 0, 0.1302], ["Zn", "6c", 0, 0, 0.2543], ["Zn", "6c", 0, 0, 0.386]], "relaxed_in": "r²SCAN", "before_relaxation": {"source": "a calculated one from the Alexandria database", "space_group": "R-3m", "cell": {"a": 4.255, "c": 20.423}, "sites": [["Mn", "3a", 0, 0, 0], ["Zn", "6c", 0, 0, 0.1294], ["Zn", "6c", 0, 0, 0.2545], ["Zn", "6c", 0, 0, 0.3842]]}}, "values": {"formation_energy_eV_per_atom": -0.045, "energy_above_hull_meV_per_atom": 12, "cohesive_energy_eV_per_atom": 1.77, "band_gap_eV": 0.0, "states_at_fermi_level_per_eV_per_atom": 0.26, "unenhanced_sommerfeld_coefficient_mJ_per_K2_per_mol_of_atoms": 0.62, "density_g_per_cm3": 7.14, "volume_Å3_per_atom": 14.85, "magnetic_order": "antiferromagnetic", "kind_of_order_is_decided_in_this_method": true, "net_moment_μB_per_formula_unit": 0.0, "dimensions_of_bonding": 3, "is_polar": false, "nearest_neighbours_Å": {"Zn–Zn": 2.49, "Mn–Zn": 2.65}, "neighbours": {"Mn": "14 Zn (8 at 2.65 and 6 at 2.91 Å)", "Zn1": "10 Zn at 2.53 to 2.90 Å and 1 Mn at 2.65 Å", "Zn2": "8 Zn at 2.49 to 2.68 Å and 3 Mn at 2.91 Å", "Zn3": "7 Zn (3 at 2.49, 1 at 2.68 and 3 at 2.90 Å) and 3 Mn at 2.65 Å"}, "lowest_mixture_of_other_formulas": [{"formula": "MnZn3", "space_group": "Pm-3m", "share_of_atoms": 0.571, "formation_energy_eV_per_atom": -0.101, "structure_is_from": "the Materials Project"}, {"formula": "Zn", "share_of_atoms": 0.429}], "energy_above_that_mixture_meV_per_atom": 12}, "notes_on_the_results": {"notes": ["Another structure of this formula, one from OQMD in space group Fm-3m, lies 7 meV per atom above the crystal."]}, "run_times": {"relaxation_and_ground_state": ["The learned potential PET-OMat, first guess at the structure, which DFT may not use (7 atoms): 7 s on 4 vCPUs (AMD EPYC).", "r²SCAN single point, 4 runs (7 atoms, spin-polarised): from 8 s (108 k-points) to 25 s (864 k-points) on 4 vCPUs (AMD EPYC), summing to 65 s.", "r²SCAN single point, 5 runs (spin-polarised): from 6 s (14 atoms, 256 k-points, light settings) to 18 s (28 atoms, 128 k-points, light settings) on 16 vCPUs (AMD EPYC), summing to 53 s.", "r²SCAN relaxation, 3 runs (spin-polarised): from 12 s (7 atoms, 392 k-points, 6 steps) to 19 s (14 atoms, 432 k-points, 5 steps) on 16 vCPUs (AMD EPYC), summing to 43 s.", "r²SCAN single point with band energies (14 atoms, 432 k-points, bands at 111 k-points, spin-polarised): 16 s on 16 vCPUs (AMD EPYC).", "Together these used 35 vCPU-minutes."]}}